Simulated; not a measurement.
{"formula": "Mg2Ge", "space_group": "Fm-3m", "property": "the cohesive energy, and the share of it that comes from correlation", "method": {"name": "AFQMC on cohesion, starting from the crystal as relaxed in r²SCAN", "program": "Our DFT code; VASP 6.6.1", "as_run": ["Our DFT code calculated the energy by auxiliary-field quantum Monte Carlo (AFQMC) for the structure that r²SCAN relaxed, in a supercell of 12 atoms at one k-point, with a basis made from PBEsol's orbitals. VASP carried it to the infinite crystal by the random-phase approximation (RPA) on Hartree–Fock orbitals."], "by_quantity": ["cohesive energy: AFQMC"], "in_general": "Auxiliary-field quantum Monte Carlo (AFQMC), without a constraint, in a supercell of up to 168 electrons, carried to the infinite crystal by Hartree–Fock and the random-phase approximation (RPA). It leaves out vibrations and spin–orbit coupling. Our DFT code does the random walk, with harder atomic datasets than a ground state's, at their own cutoff. VASP gives Hartree–Fock and the RPA. Our own scripts choose the supercells, extrapolate in the basis and the k-mesh, and add the parts.", "caveats": ["The error is judged from tests against measurements, the walk's noise and the supercell's shape."]}, "notes": ["Our DFT code calculated the energy by auxiliary-field quantum Monte Carlo (AFQMC) for the structure that r²SCAN relaxed, in a supercell of 12 atoms at one k-point, with a basis made from PBEsol's orbitals. VASP carried it to the infinite crystal by the random-phase approximation (RPA) on Hartree–Fock orbitals.", "All of these leave out spin–orbit coupling, which lowers a free atom of Ge. That would make a measured cohesive energy lower by up to 0.04 eV per atom, which the error doesn't include.", "The error is judged from tests against measurements, the walk's noise and the supercell's shape. Much of it cancels between two forms of one formula, whose corrections have differed by about 0.02 eV per atom in our runs. The walk had 104 orbitals, and was carried to a complete basis by walking with more for each electron in a cell of 3 atoms."], "caution": "Some of these results are doubtful; see the notes after them.", "values": {"cohesive_energy_by_AFQMC_in_eV_per_atom": 2.74, "correction_by_AFQMC_to_the_cohesive_energy_in_eV_per_atom": -0.05, "share_of_the_cohesive_energy_that_comes_from_correlation_in_%": 44}, "structure": {"cell": {"a": 6.367}, "sites": [["Mg", "8c", 0.25, 0.25, 0.25], ["Ge", "4a", 0, 0, 0]], "relaxed_in": "r²SCAN", "starting_structure": "a measured one from the Crystallography Open Database"}, "notes_on_the_results": {"notes": ["Cohesive energy by AFQMC: 2.74 ± 0.06 eV per atom, from free atoms that are calculated in the same way, without zero-point motion.", "r²SCAN itself gives 2.79 eV per atom, so the correction by AFQMC is −0.05 ± 0.06.", "That correction is no more than its error, so it doesn't settle whether the two methods disagree.", "On the same structure, Hartree–Fock gives 1.52 eV per atom, and with the RPA's correlation on its orbitals it gives 2.49. The walk adds 0.25 to that, since the RPA overstates the free atoms' correlation more than the crystal's. So correlation gives 44 ± 1% of the cohesive energy."], "on_the_method": {"uncertainty_of_the_calculation": {"cohesive energy": "0.06 eV per atom"}}}, "run_times": {"this_calculation": ["Our DFT code, PBEsol ground state (3 atoms, 4×4×4 k-mesh): 2 s on 4 vCPUs (Intel Xeon).", "Our DFT code, free-projection AFQMC energy with its PBEsol orbitals, 4 runs (1 k-point): from 12 s (3 atoms, 8 correlated electrons, 48 orbitals, statistical error of 0.5 meV per atom) to 7.8 min (12 atoms, 32 correlated electrons, 104 orbitals, statistical error of 0.6 meV per atom) on 16 vCPUs (Intel Xeon), summing to 8.8 min."]}}